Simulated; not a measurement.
{"formula": "Ba4SnSbO", "space_group": "Cmcm", "property": "band gap", "method": {"name": "HSE06, without phonons or spin–orbit coupling", "program": "dft", "known_error": "In our tests HSE06 closed several narrow gaps, of up to 0.3 eV, and an optical one of 0.75 eV. A zero can also be false where the real crystal has a lower symmetry."}, "notes": ["The calculation keeps the crystal's symmetry, so it could miss a gap that needs orbitals or charges to order, or atoms to pair."], "caution": "Some of these results are doubtful; see the notes after them.", "structure": {"cell": {"a": 7.463, "b": 18.299, "c": 7.451}, "sites": [["Ba", "4c", 0, 0.0747, 0.25], ["Ba", "4c", 0, 0.4145, 0.25], ["Ba", "8d", 0.25, 0.25, 0], ["Sn", "4c", 0, 0.6129, 0.25], ["Sb", "4c", 0, 0.8859, 0.25], ["O", "4c", 0, 0.262, 0.25]], "relaxed_in": "r²SCAN+rVV10", "starting_structure": "a calculated one from the Alexandria database"}, "values": {"band_gap_eV": 0.0}, "ground_state": {"method": "r²SCAN+rVV10", "program": "dft", "energy_above_hull_meV_per_atom": 82, "band_gap_eV": 0.0, "band_gap_with_spin_orbit_eV": 0.0, "magnetic_order": "ferromagnetic", "kind_of_order_is_decided_in_this_method": false}, "notes_on_the_results": {"notes": ["HSE06 loses the moments that r²SCAN+rVV10 has, so its result is for a state without any.", "The remaining notes are on the crystal's structure and ground state.", "The magnetic order is undecided, since the lowest states are too close to rank with confidence. DFT often gives a metal weak moments that the real one lacks, so this one's may not be real.", "The moments vanish in a run with spin–orbit coupling, so the magnetic order that is given may exist only without it."]}, "run_times": {"this_property": ["HSE06 single point with band energies (14 atoms, 36 k-points, bands at 9 k-points, spin-polarised): 84 s on 32 vCPUs (Intel Xeon)."]}}